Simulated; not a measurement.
{"material": "amorphous Si₀.₆Ga₀.₄O₁.₈ on 4H-SiC", "family": "amorphous insulators on GaN and silicon carbide", "design": {"channel": "4H-SiC", "host": "Si", "guest": "Ga", "share": 0.4, "nitrogen": 0}, "what": "one periodic stack of amorphous Si₀.₆Ga₀.₄O₁.₈ and 4H-SiC(0001), with two interfaces", "formula": "Ga16C120H24O84Si144", "method": "Quenched from the melt with the learned potential PET-MAD, and partly relaxed in r²SCAN with the channel's inner planes held. The barriers use this stack's line-up, HSE06 edges for the channel, and dielectric-dependent PBE0 edges for the vibrating glass. The channel is two mirrored halves, whose backs are capped with hydrogen and face each other across a gap.", "check_against_measurements": {"summary": "Barriers for holes were compared with 18 photoemission values from three groups, mostly of simple oxides on GaN. A change of insulator within one group's values was 0.63 eV off, against 1.03 eV for predicting no change, but among the metal oxides alone it was hardly better than predicting no change. Barriers for electrons failed the same check (1.6 eV off, no better than no change), and oxynitrides, the interface's own dipole and the other properties are unchecked.", "properties": {"barrier for holes": {"bar": "missed, with an error in a change of 0.63 eV, where 0.5 was allowed and predicting no change gives 1.03", "least_change_taken_as_resolved": "0.65 eV"}}, "failed": {"barrier for electrons": "an error in a change of 1.63 eV, against a bar of 0.50 and 1.60 for predicting no change"}}, "known_limit": "Against 12 measured cases on GaN and SiC, ten of this method's conduction edges were within about 0.8 eV, as often high as low. MgO's was about 3 eV too low, and that of an oxide of Al and Ti 1.5 eV too high. So a change in the barrier for electrons between insulators was no better than predicting none.", "caveats": ["By our own rule, a cell is partly crystallised if its cations' strongest Bragg peak is over half a perfect crystal's. Glassy ones have 0.15 to 0.4 of it, and some lie between.", "The hybrid's gaps of these glasses can miss those of real films by about 2 eV either way. Silica's is 9.9 eV against a measured 8.9 (Afanas'ev and Stesmans, 2000), and MgO's barriers on GaN are 2.3 eV for holes and 0.1 for electrons, against a measured 1.2 and 2.8 (Supardan and colleagues, 2019)."], "against_photoemission": "This very pair wasn't compared. In the check's SiO₂ on 4H-SiC, the insulator's conduction edge over the channel's valence edge is 0.13 eV above one group's measured value, and the barrier for holes is 0.88 eV above one group's measured value. This design may miss by another amount.", "quench_ps": 13.8, "partly_crystallised": false, "strongest_bragg_peak_of_the_cations": 0.224, "barriers_ev": {"electrons": 0.174, "holes": 4.001}, "r2scan_gap_at_one_k_point_ev": 1.344, "largest_force_left_ev_angstrom": 0.037, "structure_from_learned_potential": {"lattice_angstrom": [[9.228, 5.328, 0.0], [-9.228, 5.328, 0.0], [0.0, 0.0, 46.951]], "sites_fractional": [["Si", 0.9989, 0.5023, 0.5847], ["Si", 0.1705, 0.8391, 0.5839], ["Si", 0.0002, 0.0067, 0.5863], ["Si", 0.175, 0.339, 0.5835], ["Si", 0.3317, 0.6689, 0.5825], ["Si", 0.336, 0.1669, 0.5837], ["Si", 0.4986, 0.5009, 0.5802], ["Si", 0.6652, 0.8365, 0.5828], ["Si", 0.5009, 0.0018, 0.5824], ["Si", 0.664, 0.3363, 0.5847], ["Si", 0.8318, 0.6724, 0.5848], ["Si", 0.8298, 0.166, 0.5846], ["C", 0.1645, 0.6692, 0.5703], ["C", 0.335, 0.0013, 0.5697], ["C", 0.1676, 0.1677, 0.5712], ["C", 0.3342, 0.5043, 0.5685], ["C", 0.4994, 0.8347, 0.5694], ["C", 0.4994, 0.334, 0.5693], ["C", 0.6666, 0.6704, 0.5699], ["C", 0.8341, 0.0021, 0.5706], ["C", 0.6674, 0.1709, 0.5703], ["C", 0.8324, 0.5036, 0.5717], ["C", 0.0014, 0.8388, 0.5722], ["C", 0.0007, 0.3336, 0.5722], ["Si", 0.1659, 0.6671, 0.5302], ["Si", 0.3336, 0.0, 0.5298], ["Si", 0.1663, 0.1664, 0.5306], ["Si", 0.3331, 0.5005, 0.5292], ["Si", 0.4999, 0.8334, 0.5296], ["Si", 0.4999, 0.3328, 0.5297], ["Si", 0.6669, 0.6676, 0.5298], ["Si", 0.8339, 0.0006, 0.5303], ["Si", 0.667, 0.1678, 0.5302], ["Si", 0.8331, 0.5007, 0.5309], ["Si", 0.0003, 0.8346, 0.5309], ["Si", 0.9997, 0.333, 0.5309], ["C", 0.1667, 0.5, 0.5168], ["C", 0.3333, 0.8333, 0.5168], ["C", 0.1667, 1.0, 0.5168], ["C", 0.3333, 0.3333, 0.5168], ["C", 0.5, 0.6667, 0.5168], ["C", 0.5, 0.1667, 0.5168], ["C", 0.6667, 0.5, 0.5168], ["C", 0.8333, 0.8333, 0.5168], ["C", 0.6667, 1.0, 0.5168], ["C", 0.8333, 0.3333, 0.5168], ["C", 0.0, 0.6667, 0.5168], ["C", 0.0, 0.1667, 0.5168], ["Si", 0.1667, 0.5, 0.4764], ["Si", 0.3333, 0.8333, 0.4764], ["Si", 0.1667, 1.0, 0.4764], ["Si", 0.3333, 0.3333, 0.4764], ["Si", 0.5, 0.6667, 0.4764], ["Si", 0.5, 0.1667, 0.4764], ["Si", 0.6667, 0.5, 0.4764], ["Si", 0.8333, 0.8333, 0.4764], ["Si", 0.6667, 1.0, 0.4764], ["Si", 0.8333, 0.3333, 0.4764], ["Si", 0.0, 0.6667, 0.4764], ["Si", 0.0, 0.1667, 0.4764], ["C", 0.1667, 0.6667, 0.463], ["C", 0.3333, 0.0, 0.463], ["C", 0.1667, 0.1667, 0.463], ["C", 0.3333, 0.5, 0.463], ["C", 0.5, 0.8333, 0.463], ["C", 0.5, 0.3333, 0.463], ["C", 0.6667, 0.6667, 0.463], ["C", 0.8333, 0.0, 0.463], ["C", 0.6667, 0.1667, 0.463], ["C", 0.8333, 0.5, 0.463], ["C", 0.0, 0.8333, 0.463], ["C", 0.0, 0.3333, 0.463], ["Si", 0.1667, 0.6667, 0.4228], ["Si", 0.3333, 0.0, 0.4228], ["Si", 0.1667, 0.1667, 0.4228], ["Si", 0.3333, 0.5, 0.4228], ["Si", 0.5, 0.8333, 0.4228], ["Si", 0.5, 0.3333, 0.4228], ["Si", 0.6667, 0.6667, 0.4228], ["Si", 0.8333, 0.0, 0.4228], ["Si", 0.6667, 0.1667, 0.4228], ["Si", 0.8333, 0.5, 0.4228], ["Si", 0.0, 0.8333, 0.4228], ["Si", 0.0, 0.3333, 0.4228], ["C", 1.0, 0.5, 0.4095], ["C", 0.1667, 0.8333, 0.4095], ["C", 0.0, 0.0, 0.4095], ["C", 0.1667, 0.3333, 0.4095], ["C", 0.3333, 0.6667, 0.4095], ["C", 0.3333, 0.1667, 0.4095], ["C", 0.5, 0.5, 0.4095], ["C", 0.6667, 0.8333, 0.4095], ["C", 0.5, 1.0, 0.4095], ["C", 0.6667, 0.3333, 0.4095], ["C", 0.8333, 0.6667, 0.4095], ["C", 0.8333, 0.1667, 0.4095], ["Si", 1.0, 0.5, 0.3692], ["Si", 0.1667, 0.8333, 0.3692], ["Si", 0.0, 0.0, 0.3692], ["Si", 0.1667, 0.3333, 0.3692], ["Si", 0.3333, 0.6667, 0.3692], ["Si", 0.3333, 0.1667, 0.3692], ["Si", 0.5, 0.5, 0.3692], ["Si", 0.6667, 0.8333, 0.3692], ["Si", 0.5, 1.0, 0.3692], ["Si", 0.6667, 0.3333, 0.3692], ["Si", 0.8333, 0.6667, 0.3692], ["Si", 0.8333, 0.1667, 0.3692], ["C", 0.1667, 0.6667, 0.3557], ["C", 0.3333, 0.0, 0.3557], ["C", 0.1667, 0.1667, 0.3557], ["C", 0.3333, 0.5, 0.3557], ["C", 0.5, 0.8333, 0.3557], ["C", 0.5, 0.3333, 0.3557], ["C", 0.6667, 0.6667, 0.3557], ["C", 0.8333, 0.0, 0.3557], ["C", 0.6667, 0.1667, 0.3557], ["C", 0.8333, 0.5, 0.3557], ["C", 0.0, 0.8333, 0.3557], ["C", 0.0, 0.3333, 0.3557], ["H", 0.1667, 0.6667, 0.3329], ["H", 0.3333, 0.0, 0.3329], ["H", 0.1667, 0.1667, 0.3329], ["H", 0.3333, 0.5, 0.3329], ["H", 0.5, 0.8333, 0.3329], ["H", 0.5, 0.3333, 0.3329], ["H", 0.6667, 0.6667, 0.3329], ["H", 0.8333, 0.0, 0.3329], ["H", 0.6667, 0.1667, 0.3329], ["H", 0.8333, 0.5, 0.3329], ["H", 0.0, 0.8333, 0.3329], ["H", 0.0, 0.3333, 0.3329], ["Si", 0.0093, 0.5081, 0.9983], ["Si", 0.1667, 0.8335, 0.0013], ["Si", 0.0009, 0.0004, 0.002], ["Si", 0.1671, 0.3286, 0.9992], ["Si", 0.3377, 0.6631, 0.9992], ["Si", 0.3291, 0.1645, 0.0013], ["Si", 0.4987, 0.493, 0.996], ["Si", 0.671, 0.8467, 0.9974], ["Si", 0.4953, 0.0038, 0.001], ["Si", 0.6686, 0.3293, 0.9994], ["Si", 0.8323, 0.6696, 0.9991], ["Si", 0.8381, 0.1698, 0.001], ["C", 0.1727, 0.6687, 0.0135], ["C", 0.3294, 0.9997, 0.0148], ["C", 0.1659, 0.1666, 0.0154], ["C", 0.335, 0.4959, 0.0122], ["C", 0.5002, 0.8356, 0.012], ["C", 0.5017, 0.3316, 0.0125], ["C", 0.6633, 0.6692, 0.0103], ["C", 0.8352, 0.0019, 0.0142], ["C", 0.6681, 0.1656, 0.0141], ["C", 0.8359, 0.5015, 0.0114], ["C", 0.9985, 0.8316, 0.0139], ["C", 0.0045, 0.3389, 0.0124], ["Si", 0.1679, 0.6667, 0.0536], ["Si", 0.3324, 0.9999, 0.0543], ["Si", 0.1666, 0.167, 0.0544], ["Si", 0.3339, 0.4989, 0.0528], ["Si", 0.5002, 0.8335, 0.053], ["Si", 0.5004, 0.3336, 0.0531], ["Si", 0.6654, 0.6672, 0.0522], ["Si", 0.8331, 0.9998, 0.0539], ["Si", 0.6668, 0.1665, 0.0538], ["Si", 0.8339, 0.5003, 0.0528], ["Si", 0.9994, 0.8328, 0.0539], ["Si", 0.0013, 0.3349, 0.0531], ["C", 0.1667, 0.5, 0.0669], ["C", 0.3333, 0.8333, 0.0669], ["C", 0.1667, 1.0, 0.0669], ["C", 0.3333, 0.3333, 0.0669], ["C", 0.5, 0.6667, 0.0669], ["C", 0.5, 0.1667, 0.0669], ["C", 0.6667, 0.5, 0.0669], ["C", 0.8333, 0.8333, 0.0669], ["C", 0.6667, 1.0, 0.0669], ["C", 0.8333, 0.3333, 0.0669], ["C", 0.0, 0.6667, 0.0669], ["C", 0.0, 0.1667, 0.0669], ["Si", 0.1667, 0.5, 0.1073], ["Si", 0.3333, 0.8333, 0.1073], ["Si", 0.1667, 1.0, 0.1073], ["Si", 0.3333, 0.3333, 0.1073], ["Si", 0.5, 0.6667, 0.1073], ["Si", 0.5, 0.1667, 0.1073], ["Si", 0.6667, 0.5, 0.1073], ["Si", 0.8333, 0.8333, 0.1073], ["Si", 0.6667, 1.0, 0.1073], ["Si", 0.8333, 0.3333, 0.1073], ["Si", 0.0, 0.6667, 0.1073], ["Si", 0.0, 0.1667, 0.1073], ["C", 0.1667, 0.6667, 0.1207], ["C", 0.3333, 0.0, 0.1207], ["C", 0.1667, 0.1667, 0.1207], ["C", 0.3333, 0.5, 0.1207], ["C", 0.5, 0.8333, 0.1207], ["C", 0.5, 0.3333, 0.1207], ["C", 0.6667, 0.6667, 0.1207], ["C", 0.8333, 0.0, 0.1207], ["C", 0.6667, 0.1667, 0.1207], ["C", 0.8333, 0.5, 0.1207], ["C", 0.0, 0.8333, 0.1207], ["C", 0.0, 0.3333, 0.1207], ["Si", 0.1667, 0.6667, 0.1609], ["Si", 0.3333, 0.0, 0.1609], ["Si", 0.1667, 0.1667, 0.1609], ["Si", 0.3333, 0.5, 0.1609], ["Si", 0.5, 0.8333, 0.1609], ["Si", 0.5, 0.3333, 0.1609], ["Si", 0.6667, 0.6667, 0.1609], ["Si", 0.8333, 0.0, 0.1609], ["Si", 0.6667, 0.1667, 0.1609], ["Si", 0.8333, 0.5, 0.1609], ["Si", 0.0, 0.8333, 0.1609], ["Si", 0.0, 0.3333, 0.1609], ["C", 1.0, 0.5, 0.1742], ["C", 0.1667, 0.8333, 0.1742], ["C", 0.0, 0.0, 0.1742], ["C", 0.1667, 0.3333, 0.1742], ["C", 0.3333, 0.6667, 0.1742], ["C", 0.3333, 0.1667, 0.1742], ["C", 0.5, 0.5, 0.1742], ["C", 0.6667, 0.8333, 0.1742], ["C", 0.5, 1.0, 0.1742], ["C", 0.6667, 0.3333, 0.1742], ["C", 0.8333, 0.6667, 0.1742], ["C", 0.8333, 0.1667, 0.1742], ["Si", 1.0, 0.5, 0.2145], ["Si", 0.1667, 0.8333, 0.2145], ["Si", 0.0, 0.0, 0.2145], ["Si", 0.1667, 0.3333, 0.2145], ["Si", 0.3333, 0.6667, 0.2145], ["Si", 0.3333, 0.1667, 0.2145], ["Si", 0.5, 0.5, 0.2145], ["Si", 0.6667, 0.8333, 0.2145], ["Si", 0.5, 1.0, 0.2145], ["Si", 0.6667, 0.3333, 0.2145], ["Si", 0.8333, 0.6667, 0.2145], ["Si", 0.8333, 0.1667, 0.2145], ["C", 0.1667, 0.6667, 0.2279], ["C", 0.3333, 0.0, 0.2279], ["C", 0.1667, 0.1667, 0.2279], ["C", 0.3333, 0.5, 0.2279], ["C", 0.5, 0.8333, 0.2279], ["C", 0.5, 0.3333, 0.2279], ["C", 0.6667, 0.6667, 0.2279], ["C", 0.8333, 0.0, 0.2279], ["C", 0.6667, 0.1667, 0.2279], ["C", 0.8333, 0.5, 0.2279], ["C", 0.0, 0.8333, 0.2279], ["C", 0.0, 0.3333, 0.2279], ["H", 0.1667, 0.6667, 0.2507], ["H", 0.3333, 0.0, 0.2507], ["H", 0.1667, 0.1667, 0.2507], ["H", 0.3333, 0.5, 0.2507], ["H", 0.5, 0.8333, 0.2507], ["H", 0.5, 0.3333, 0.2507], ["H", 0.6667, 0.6667, 0.2507], ["H", 0.8333, 0.0, 0.2507], ["H", 0.6667, 0.1667, 0.2507], ["H", 0.8333, 0.5, 0.2507], ["H", 0.0, 0.8333, 0.2507], ["H", 0.0, 0.3333, 0.2507], ["O", 0.651, 0.0911, 0.9284], ["Si", 0.7598, 0.0446, 0.9431], ["O", 0.3101, 0.438, 0.7111], ["O", 0.3254, 0.6629, 0.6171], ["Ga", 0.6404, 0.6903, 0.9], ["Si", 0.4197, 0.4367, 0.7359], ["O", 0.0316, 0.0832, 0.7701], ["O", 0.0825, 0.2155, 0.8239], ["O", 0.3101, 0.7506, 0.7699], ["O", 0.0016, 0.5039, 0.6193], ["O", 0.0384, 0.5461, 0.7561], ["Si", 0.4849, 0.6577, 0.8448], ["O", 0.359, 0.7294, 0.7017], ["Ga", 0.4146, 0.6011, 0.6894], ["Ga", 0.161, 0.6677, 0.7023], ["O", 0.1458, 0.8028, 0.723], ["O", 0.6525, 0.3372, 0.6192], ["O", 0.6868, 0.8943, 0.9634], ["O", 0.4381, 0.4091, 0.893], ["O", 0.3024, 0.156, 0.9669], ["Si", 0.1452, 0.6128, 0.7819], ["O", 0.1506, 0.1177, 0.9194], ["O", 0.2593, 0.742, 0.925], ["O", 0.3442, 0.6468, 0.9647], ["O", 0.8144, 0.4678, 0.708], ["Si", 0.0051, 0.0261, 0.6562], ["O", 0.9881, 0.6708, 0.9227], ["Si", 0.7033, 0.1796, 0.7783], ["Ga", 0.1641, 0.5864, 0.6398], ["Ga", 0.1098, 0.3324, 0.6955], ["Ga", 0.5412, 0.8919, 0.6966], ["O", 0.9956, 0.0244, 0.6213], ["O", 0.055, 0.472, 0.7013], ["O", 0.8349, 0.681, 0.9645], ["O", 0.6607, 0.8506, 0.6184], ["O", 0.8471, 0.1728, 0.9667], ["O", 0.2694, 0.1917, 0.8556], ["Si", 0.2055, 0.8921, 0.6522], ["Si", 0.0218, 0.8413, 0.7312], ["Ga", 0.9762, 0.0041, 0.9021], ["O", 0.8609, 0.5307, 0.8431], ["O", 0.0136, 0.0113, 0.9674], ["O", 0.7994, 0.1356, 0.6194], ["Si", 0.1091, 0.1001, 0.8417], ["Si", 0.3516, 0.6516, 0.93], ["Ga", 0.4147, 0.6472, 0.7828], ["O", 0.0986, 0.0176, 0.7236], ["O", 0.6793, 0.5314, 0.6687], ["O", 0.6254, 0.6865, 0.8621], ["O", 0.2184, 0.5131, 0.7933], ["O", 0.8265, 0.9828, 0.7266], ["O", 0.5725, 0.2589, 0.6805], ["O", 0.213, 0.3617, 0.6173], ["O", 0.1037, 0.9844, 0.8166], ["Si", 0.6641, 0.4347, 0.6957], ["Si", 0.6537, 0.9936, 0.6319], ["O", 0.992, 0.8228, 0.7658], ["O", 0.6357, 0.9939, 0.6657], ["Si", 0.1145, 0.693, 0.9447], ["O", 0.5402, 0.35, 0.8439], ["O", 0.1588, 0.8263, 0.9665], ["O", 0.2526, 0.0292, 0.7669], ["O", 0.4917, 0.4722, 0.9616], ["Si", 0.4508, 0.1035, 0.6945], ["Si", 0.8439, 0.6759, 0.9304], ["O", 0.4765, 0.0266, 0.9675], ["Ga", 0.2235, 0.6325, 0.8806], ["Si", 0.0326, 0.5992, 0.8419], ["Si", 0.2501, 0.1277, 0.7393], ["Ga", 0.5081, 0.3885, 0.928], ["O", 0.49, 0.6253, 0.6543], ["O", 0.9888, 0.0044, 0.8642], ["O", 0.37, 0.4681, 0.8425], ["O", 0.307, 0.2868, 0.7522], ["O", 0.363, 0.0003, 0.6679], ["O", 0.5162, 0.7257, 0.9195], ["Si", 0.4098, 0.349, 0.8612], ["Si", 0.7939, 0.8571, 0.7034], ["O", 0.3456, 0.1577, 0.6178], ["O", 0.9963, 0.2582, 0.7319], ["O", 0.1635, 0.2978, 0.9647], ["O", 0.6653, 0.3081, 0.9648], ["O", 0.4925, 0.2139, 0.9227], ["O", 0.6157, 0.7674, 0.7032], ["Ga", 0.4936, 0.288, 0.6409], ["O", 0.4959, 0.4979, 0.6155], ["O", 0.0404, 0.5416, 0.9637], ["O", 0.2474, 0.5225, 0.908], ["O", 0.4756, 0.5789, 0.7547], ["O", 0.0878, 0.4799, 0.8492], ["O", 0.1168, 0.7113, 0.8671], ["O", 0.2327, 0.4849, 0.6625], ["O", 0.8202, 0.692, 0.619], ["Ga", 0.1767, 0.4049, 0.8283], ["O", 0.1898, 0.8548, 0.6187], ["O", 0.3674, 0.1501, 0.7162], ["O", 0.4954, 0.0117, 0.7173], ["O", 0.3839, 0.7139, 0.8575], ["O", 0.8042, 0.104, 0.774], ["O", 0.0893, 0.6604, 0.8092], ["Ga", 0.6642, 0.6415, 0.6409], ["O", 0.8552, 0.0554, 0.9169], ["Si", 0.1573, 0.1484, 0.9526], ["Si", 0.3492, 0.4543, 0.6399], ["Ga", 0.3822, 0.9433, 0.7578], ["O", 0.6886, 0.5521, 0.9171], ["O", 0.8456, 0.9053, 0.6705], ["Ga", 0.907, 0.4016, 0.732], ["O", 0.8439, 0.8061, 0.9119], ["O", 0.0527, 0.1761, 0.6724], ["O", 0.7378, 0.2617, 0.8086], ["O", 0.1571, 0.7261, 0.6644], ["O", 0.5151, 0.9947, 0.6172], ["O", 0.3793, 0.3456, 0.6594], ["O", 0.7403, 0.285, 0.7514], ["Ga", 0.7048, 0.3725, 0.8318], ["Si", 0.9165, 0.1086, 0.7506], ["O", 0.5313, 0.7115, 0.8122], ["Si", 0.5677, 0.1596, 0.9449], ["Si", 0.0814, 0.974, 0.7834], ["O", 0.8695, 0.7655, 0.7144], ["O", 0.1053, 0.9539, 0.6632], ["O", 0.5545, 0.4405, 0.7197], ["O", 0.5341, 0.0525, 0.7787]]}, "structure_after_r2scan": {"lattice_angstrom": [[9.228, 5.328, 0.0], [-9.228, 5.328, 0.0], [0.0, 0.0, 46.951]], "sites_fractional": [["Si", 0.9982, 0.4995, 0.5847], ["Si", 0.1694, 0.8357, 0.5836], ["Si", 0.9987, 0.0032, 0.5866], ["Si", 0.1738, 0.3366, 0.5836], ["Si", 0.3321, 0.6667, 0.5826], ["Si", 0.3339, 0.1636, 0.5835], ["Si", 0.4976, 0.4983, 0.5803], ["Si", 0.6644, 0.8346, 0.583], ["Si", 0.5, 0.9997, 0.5824], ["Si", 0.6632, 0.3336, 0.5846], ["Si", 0.8308, 0.6692, 0.585], ["Si", 0.8291, 0.164, 0.5846], ["C", 0.1644, 0.6667, 0.5704], ["C", 0.3338, 0.9988, 0.5697], ["C", 0.1659, 0.1654, 0.5715], ["C", 0.3335, 0.5019, 0.5686], ["C", 0.4987, 0.8327, 0.5695], ["C", 0.4983, 0.3317, 0.5694], ["C", 0.6656, 0.6681, 0.5702], ["C", 0.8337, 0.0001, 0.5709], ["C", 0.6667, 0.1689, 0.5703], ["C", 0.8319, 0.5013, 0.5718], ["C", 0.0004, 0.8361, 0.5725], ["C", 0.0001, 0.3315, 0.5723], ["Si", 0.166, 0.6667, 0.5302], ["Si", 0.3335, 0.9997, 0.5298], ["Si", 0.166, 0.1659, 0.5306], ["Si", 0.3331, 0.5002, 0.5292], ["Si", 0.4996, 0.8329, 0.5297], ["Si", 0.4996, 0.3323, 0.5297], ["Si", 0.6667, 0.6673, 0.5299], ["Si", 0.8339, 0.0002, 0.5304], ["Si", 0.6669, 0.1675, 0.5302], ["Si", 0.833, 0.5002, 0.5308], ["Si", 0.0, 0.8341, 0.5309], ["Si", 0.9996, 0.3324, 0.5308], ["C", 0.1667, 0.5, 0.5168], ["C", 0.3333, 0.8333, 0.5168], ["C", 0.1667, 1.0, 0.5168], ["C", 0.3333, 0.3333, 0.5168], ["C", 0.5, 0.6667, 0.5168], ["C", 0.5, 0.1667, 0.5168], ["C", 0.6667, 0.5, 0.5168], ["C", 0.8333, 0.8333, 0.5168], ["C", 0.6667, 1.0, 0.5168], ["C", 0.8333, 0.3333, 0.5168], ["C", 0.0, 0.6667, 0.5168], ["C", 0.0, 0.1667, 0.5168], ["Si", 0.1667, 0.5, 0.4764], ["Si", 0.3333, 0.8333, 0.4764], ["Si", 0.1667, 1.0, 0.4764], ["Si", 0.3333, 0.3333, 0.4764], ["Si", 0.5, 0.6667, 0.4764], ["Si", 0.5, 0.1667, 0.4764], ["Si", 0.6667, 0.5, 0.4764], ["Si", 0.8333, 0.8333, 0.4764], ["Si", 0.6667, 1.0, 0.4764], ["Si", 0.8333, 0.3333, 0.4764], ["Si", 0.0, 0.6667, 0.4764], ["Si", 0.0, 0.1667, 0.4764], ["C", 0.1667, 0.6667, 0.463], ["C", 0.3333, 0.0, 0.463], ["C", 0.1667, 0.1667, 0.463], ["C", 0.3333, 0.5, 0.463], ["C", 0.5, 0.8333, 0.463], ["C", 0.5, 0.3333, 0.463], ["C", 0.6667, 0.6667, 0.463], ["C", 0.8333, 0.0, 0.463], ["C", 0.6667, 0.1667, 0.463], ["C", 0.8333, 0.5, 0.463], ["C", 0.0, 0.8333, 0.463], ["C", 0.0, 0.3333, 0.463], ["Si", 0.1667, 0.6667, 0.4228], ["Si", 0.3333, 0.0, 0.4228], ["Si", 0.1667, 0.1667, 0.4228], ["Si", 0.3333, 0.5, 0.4228], ["Si", 0.5, 0.8333, 0.4228], ["Si", 0.5, 0.3333, 0.4228], ["Si", 0.6667, 0.6667, 0.4228], ["Si", 0.8333, 0.0, 0.4228], ["Si", 0.6667, 0.1667, 0.4228], ["Si", 0.8333, 0.5, 0.4228], ["Si", 0.0, 0.8333, 0.4228], ["Si", 0.0, 0.3333, 0.4228], ["C", 1.0, 0.5, 0.4095], ["C", 0.1667, 0.8333, 0.4095], ["C", 0.0, 0.0, 0.4095], ["C", 0.1667, 0.3333, 0.4095], ["C", 0.3333, 0.6667, 0.4095], ["C", 0.3333, 0.1667, 0.4095], ["C", 0.5, 0.5, 0.4095], ["C", 0.6667, 0.8333, 0.4095], ["C", 0.5, 1.0, 0.4095], ["C", 0.6667, 0.3333, 0.4095], ["C", 0.8333, 0.6667, 0.4095], ["C", 0.8333, 0.1667, 0.4095], ["Si", 1.0, 0.5, 0.3692], ["Si", 0.1667, 0.8333, 0.3692], ["Si", 0.0, 0.0, 0.3692], ["Si", 0.1667, 0.3333, 0.3692], ["Si", 0.3333, 0.6667, 0.3692], ["Si", 0.3333, 0.1667, 0.3692], ["Si", 0.5, 0.5, 0.3692], ["Si", 0.6667, 0.8333, 0.3692], ["Si", 0.5, 1.0, 0.3692], ["Si", 0.6667, 0.3333, 0.3692], ["Si", 0.8333, 0.6667, 0.3692], ["Si", 0.8333, 0.1667, 0.3692], ["C", 0.1667, 0.6667, 0.3557], ["C", 0.3333, 0.0, 0.3557], ["C", 0.1667, 0.1667, 0.3557], ["C", 0.3333, 0.5, 0.3557], ["C", 0.5, 0.8333, 0.3557], ["C", 0.5, 0.3333, 0.3557], ["C", 0.6667, 0.6667, 0.3557], ["C", 0.8333, 0.0, 0.3557], ["C", 0.6667, 0.1667, 0.3557], ["C", 0.8333, 0.5, 0.3557], ["C", 0.0, 0.8333, 0.3557], ["C", 0.0, 0.3333, 0.3557], ["H", 0.1667, 0.6667, 0.3329], ["H", 0.3333, 0.0, 0.3329], ["H", 0.1667, 0.1667, 0.3329], ["H", 0.3333, 0.5, 0.3329], ["H", 0.5, 0.8333, 0.3329], ["H", 0.5, 0.3333, 0.3329], ["H", 0.6667, 0.6667, 0.3329], ["H", 0.8333, 0.0, 0.3329], ["H", 0.6667, 0.1667, 0.3329], ["H", 0.8333, 0.5, 0.3329], ["H", 0.0, 0.8333, 0.3329], ["H", 0.0, 0.3333, 0.3329], ["Si", 0.0076, 0.5063, 0.9988], ["Si", 0.1665, 0.8323, 0.0013], ["Si", 0.0005, 0.9995, 0.0021], ["Si", 0.1662, 0.3285, 0.9997], ["Si", 0.3366, 0.6626, 0.9998], ["Si", 0.3288, 0.1643, 0.0015], ["Si", 0.4984, 0.493, 0.9965], ["Si", 0.6702, 0.8452, 0.9977], ["Si", 0.4951, 0.0026, 0.0012], ["Si", 0.6673, 0.328, 0.9996], ["Si", 0.8321, 0.6683, 0.9994], ["Si", 0.8367, 0.1681, 0.001], ["C", 0.1717, 0.6677, 0.0137], ["C", 0.3292, 0.999, 0.0146], ["C", 0.1654, 0.166, 0.0154], ["C", 0.3345, 0.4956, 0.0124], ["C", 0.4997, 0.8347, 0.0121], ["C", 0.5013, 0.3313, 0.0125], ["C", 0.6636, 0.6687, 0.0103], ["C", 0.8349, 0.001, 0.0142], ["C", 0.6678, 0.1648, 0.0141], ["C", 0.8346, 0.5003, 0.0114], ["C", 0.9985, 0.8309, 0.0137], ["C", 0.003, 0.3374, 0.0124], ["Si", 0.1677, 0.6666, 0.0536], ["Si", 0.3322, 0.9997, 0.0542], ["Si", 0.1665, 0.1668, 0.0544], ["Si", 0.3337, 0.4986, 0.053], ["Si", 0.5001, 0.8335, 0.053], ["Si", 0.5002, 0.3333, 0.0531], ["Si", 0.6654, 0.6671, 0.0522], ["Si", 0.8331, 0.9997, 0.0538], ["Si", 0.6668, 0.1663, 0.0538], ["Si", 0.8336, 0.4998, 0.0528], ["Si", 0.9995, 0.8327, 0.0538], ["Si", 0.0009, 0.3345, 0.0532], ["C", 0.1667, 0.5, 0.0669], ["C", 0.3333, 0.8333, 0.0669], ["C", 0.1667, 1.0, 0.0669], ["C", 0.3333, 0.3333, 0.0669], ["C", 0.5, 0.6667, 0.0669], ["C", 0.5, 0.1667, 0.0669], ["C", 0.6667, 0.5, 0.0669], ["C", 0.8333, 0.8333, 0.0669], ["C", 0.6667, 1.0, 0.0669], ["C", 0.8333, 0.3333, 0.0669], ["C", 0.0, 0.6667, 0.0669], ["C", 0.0, 0.1667, 0.0669], ["Si", 0.1667, 0.5, 0.1073], ["Si", 0.3333, 0.8333, 0.1073], ["Si", 0.1667, 1.0, 0.1073], ["Si", 0.3333, 0.3333, 0.1073], ["Si", 0.5, 0.6667, 0.1073], ["Si", 0.5, 0.1667, 0.1073], ["Si", 0.6667, 0.5, 0.1073], ["Si", 0.8333, 0.8333, 0.1073], ["Si", 0.6667, 1.0, 0.1073], ["Si", 0.8333, 0.3333, 0.1073], ["Si", 0.0, 0.6667, 0.1073], ["Si", 0.0, 0.1667, 0.1073], ["C", 0.1667, 0.6667, 0.1207], ["C", 0.3333, 0.0, 0.1207], ["C", 0.1667, 0.1667, 0.1207], ["C", 0.3333, 0.5, 0.1207], ["C", 0.5, 0.8333, 0.1207], ["C", 0.5, 0.3333, 0.1207], ["C", 0.6667, 0.6667, 0.1207], ["C", 0.8333, 0.0, 0.1207], ["C", 0.6667, 0.1667, 0.1207], ["C", 0.8333, 0.5, 0.1207], ["C", 0.0, 0.8333, 0.1207], ["C", 0.0, 0.3333, 0.1207], ["Si", 0.1667, 0.6667, 0.1609], ["Si", 0.3333, 0.0, 0.1609], ["Si", 0.1667, 0.1667, 0.1609], ["Si", 0.3333, 0.5, 0.1609], ["Si", 0.5, 0.8333, 0.1609], ["Si", 0.5, 0.3333, 0.1609], ["Si", 0.6667, 0.6667, 0.1609], ["Si", 0.8333, 0.0, 0.1609], ["Si", 0.6667, 0.1667, 0.1609], ["Si", 0.8333, 0.5, 0.1609], ["Si", 0.0, 0.8333, 0.1609], ["Si", 0.0, 0.3333, 0.1609], ["C", 1.0, 0.5, 0.1742], ["C", 0.1667, 0.8333, 0.1742], ["C", 0.0, 0.0, 0.1742], ["C", 0.1667, 0.3333, 0.1742], ["C", 0.3333, 0.6667, 0.1742], ["C", 0.3333, 0.1667, 0.1742], ["C", 0.5, 0.5, 0.1742], ["C", 0.6667, 0.8333, 0.1742], ["C", 0.5, 1.0, 0.1742], ["C", 0.6667, 0.3333, 0.1742], ["C", 0.8333, 0.6667, 0.1742], ["C", 0.8333, 0.1667, 0.1742], ["Si", 1.0, 0.5, 0.2145], ["Si", 0.1667, 0.8333, 0.2145], ["Si", 0.0, 0.0, 0.2145], ["Si", 0.1667, 0.3333, 0.2145], ["Si", 0.3333, 0.6667, 0.2145], ["Si", 0.3333, 0.1667, 0.2145], ["Si", 0.5, 0.5, 0.2145], ["Si", 0.6667, 0.8333, 0.2145], ["Si", 0.5, 1.0, 0.2145], ["Si", 0.6667, 0.3333, 0.2145], ["Si", 0.8333, 0.6667, 0.2145], ["Si", 0.8333, 0.1667, 0.2145], ["C", 0.1667, 0.6667, 0.2279], ["C", 0.3333, 0.0, 0.2279], ["C", 0.1667, 0.1667, 0.2279], ["C", 0.3333, 0.5, 0.2279], ["C", 0.5, 0.8333, 0.2279], ["C", 0.5, 0.3333, 0.2279], ["C", 0.6667, 0.6667, 0.2279], ["C", 0.8333, 0.0, 0.2279], ["C", 0.6667, 0.1667, 0.2279], ["C", 0.8333, 0.5, 0.2279], ["C", 0.0, 0.8333, 0.2279], ["C", 0.0, 0.3333, 0.2279], ["H", 0.1667, 0.6667, 0.2507], ["H", 0.3333, 0.0, 0.2507], ["H", 0.1667, 0.1667, 0.2507], ["H", 0.3333, 0.5, 0.2507], ["H", 0.5, 0.8333, 0.2507], ["H", 0.5, 0.3333, 0.2507], ["H", 0.6667, 0.6667, 0.2507], ["H", 0.8333, 0.0, 0.2507], ["H", 0.6667, 0.1667, 0.2507], ["H", 0.8333, 0.5, 0.2507], ["H", 0.0, 0.8333, 0.2507], ["H", 0.0, 0.3333, 0.2507], ["O", 0.6515, 0.09, 0.928], ["Si", 0.7578, 0.0406, 0.9431], ["O", 0.3142, 0.4288, 0.7119], ["O", 0.3278, 0.6582, 0.6173], ["Ga", 0.638, 0.6812, 0.9007], ["Si", 0.4197, 0.4198, 0.7367], ["O", 0.0459, 0.0706, 0.771], ["O", 0.0881, 0.2017, 0.8249], ["O", 0.3037, 0.7304, 0.7686], ["O", 0.0006, 0.499, 0.6194], ["O", 0.0201, 0.5169, 0.7598], ["Si", 0.4806, 0.6486, 0.8457], ["O", 0.3559, 0.7189, 0.7017], ["Ga", 0.4163, 0.5926, 0.6904], ["Ga", 0.1569, 0.6525, 0.7011], ["O", 0.1288, 0.7711, 0.724], ["O", 0.651, 0.3345, 0.6193], ["O", 0.6849, 0.8914, 0.9634], ["O", 0.4402, 0.4063, 0.8938], ["O", 0.3027, 0.1577, 0.9668], ["Si", 0.1428, 0.5953, 0.7825], ["O", 0.149, 0.1212, 0.9196], ["O", 0.2559, 0.7325, 0.9243], ["O", 0.3418, 0.6451, 0.9652], ["O", 0.8145, 0.4574, 0.7087], ["Si", 0.0048, 0.016, 0.6568], ["O", 0.9878, 0.6664, 0.9228], ["Si", 0.706, 0.1586, 0.7768], ["Ga", 0.1645, 0.5756, 0.639], ["Ga", 0.1139, 0.3204, 0.6964], ["Ga", 0.5357, 0.8834, 0.6955], ["O", 0.9928, 0.0153, 0.6221], ["O", 0.0554, 0.4569, 0.7032], ["O", 0.8359, 0.6783, 0.9646], ["O", 0.6595, 0.8495, 0.6187], ["O", 0.8446, 0.169, 0.9665], ["O", 0.277, 0.1833, 0.8569], ["Si", 0.2018, 0.8793, 0.6518], ["Si", 0.012, 0.8176, 0.7328], ["Ga", 0.9758, 0.9987, 0.9029], ["O", 0.8619, 0.5174, 0.8405], ["O", 0.0145, 0.0112, 0.9673], ["O", 0.7988, 0.1347, 0.6196], ["Si", 0.1176, 0.0889, 0.8427], ["Si", 0.3501, 0.6434, 0.9309], ["Ga", 0.4132, 0.633, 0.7832], ["O", 0.0915, 0.9922, 0.7244], ["O", 0.6788, 0.5227, 0.67], ["O", 0.6226, 0.6807, 0.8628], ["O", 0.2176, 0.4974, 0.7937], ["O", 0.8266, 0.9698, 0.7302], ["O", 0.5707, 0.2477, 0.6808], ["O", 0.2113, 0.3593, 0.6177], ["O", 0.1195, 0.9762, 0.8175], ["Si", 0.6635, 0.4218, 0.6962], ["Si", 0.653, 0.9921, 0.6318], ["O", 0.9943, 0.8065, 0.7678], ["O", 0.6355, 0.9907, 0.6658], ["Si", 0.1131, 0.6877, 0.945], ["O", 0.5457, 0.3493, 0.8448], ["O", 0.1609, 0.8228, 0.9663], ["O", 0.2596, 0.0112, 0.7659], ["O", 0.4907, 0.4726, 0.9618], ["Si", 0.4441, 0.0926, 0.6938], ["Si", 0.8438, 0.6711, 0.9307], ["O", 0.4782, 0.0242, 0.9674], ["Ga", 0.221, 0.6255, 0.8829], ["Si", 0.0336, 0.5846, 0.8418], ["Si", 0.2443, 0.1087, 0.739], ["Ga", 0.5078, 0.3839, 0.9294], ["O", 0.4922, 0.6184, 0.6554], ["O", 0.9972, 0.9916, 0.865], ["O", 0.3701, 0.4585, 0.8434], ["O", 0.3077, 0.2681, 0.7524], ["O", 0.3599, 0.9872, 0.6672], ["O", 0.514, 0.7183, 0.9199], ["Si", 0.4134, 0.3436, 0.8623], ["Si", 0.7927, 0.8496, 0.7057], ["O", 0.3406, 0.1513, 0.6178], ["O", 0.0134, 0.2439, 0.7327], ["O", 0.1625, 0.2983, 0.965], ["O", 0.6628, 0.3059, 0.9647], ["O", 0.4904, 0.2096, 0.9228], ["O", 0.614, 0.7646, 0.7046], ["Ga", 0.4896, 0.2795, 0.6401], ["O", 0.4937, 0.4923, 0.6158], ["O", 0.0384, 0.5377, 0.9639], ["O", 0.2453, 0.5115, 0.9094], ["O", 0.4753, 0.5588, 0.7565], ["O", 0.0817, 0.4617, 0.8489], ["O", 0.1095, 0.6939, 0.8677], ["O", 0.2341, 0.4786, 0.6633], ["O", 0.8178, 0.6844, 0.6194], ["Ga", 0.1769, 0.3913, 0.829], ["O", 0.1882, 0.8463, 0.6185], ["O", 0.3517, 0.1368, 0.7133], ["O", 0.4816, 0.9972, 0.7171], ["O", 0.3762, 0.7002, 0.8586], ["O", 0.8303, 0.1101, 0.7771], ["O", 0.1006, 0.6549, 0.81], ["Ga", 0.6614, 0.6257, 0.6412], ["O", 0.8508, 0.0476, 0.9165], ["Si", 0.1571, 0.1501, 0.9529], ["Si", 0.3486, 0.4485, 0.6402], ["Ga", 0.3845, 0.9247, 0.7571], ["O", 0.6888, 0.5453, 0.9178], ["O", 0.8489, 0.9016, 0.6732], ["Ga", 0.905, 0.3883, 0.7321], ["O", 0.8422, 0.8003, 0.9122], ["O", 0.0602, 0.1683, 0.6726], ["O", 0.7169, 0.2495, 0.8049], ["O", 0.1546, 0.7137, 0.664], ["O", 0.5144, 0.9934, 0.6173], ["O", 0.3794, 0.3388, 0.6595], ["O", 0.7359, 0.2479, 0.7475], ["Ga", 0.702, 0.3618, 0.8305], ["Si", 0.9297, 0.1003, 0.7524], ["O", 0.5252, 0.7021, 0.8131], ["Si", 0.5675, 0.1568, 0.945], ["Si", 0.091, 0.9586, 0.7845], ["O", 0.8568, 0.7479, 0.7171], ["O", 0.101, 0.9387, 0.6636], ["O", 0.5553, 0.4232, 0.7209], ["O", 0.5469, 0.0126, 0.7763]]}, "definitions": "The barrier for holes is the channel's valence edge less the insulator's, and that for electrons is the insulator's conduction edge less the channel's. By our own rule, the glass's valence edge passes over one filled level for every 20 anions, which in oxides usually puts it 0.2 to 0.7 eV under the highest, and with nitrogen can put it further. Its conduction edge passes over up to as many empty levels that are spread over fewer than ten atoms.", "run_times": ["r²SCAN and HSE06 on the channel's crystal (8 atoms): 8 s on 16 vCPUs (Intel Xeon).", "melt, quench and vibrations of the glass with PET-MAD, 6 runs (112 atoms): 2,393 to 4,398 s each on 4 vCPUs (AMD EPYC).", "r²SCAN relaxation of the glass in the DFT code, 6 runs (112 atoms): 117 to 2,294 s each on 16 vCPUs (AMD EPYC, Intel Xeon).", "levels of the glass in the DFT code, once with HSE06 and twice with dielectric-dependent PBE0, 6 runs (112 atoms): 257 to 358 s each on 16 vCPUs (AMD EPYC).", "melt and quench of the insulator on the channel with PET-MAD, 10 runs (292 atoms): 528 to 5,545 s each on 16 vCPUs (AMD EPYC, Intel Xeon).", "r²SCAN relaxation of the stack in the DFT code, 10 runs (388 atoms): 215 to 471 s each on 16 vCPUs (Intel Xeon)."]}